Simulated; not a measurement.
{"formula": "Ba4P2O", "space_group": "Cmce", "property": "lattice thermal conductivity", "of": {"temperature_K": 300}, "method": {"name": "harmonic phonons by finite displacements in r²SCAN+rVV10", "program": "Our DFT code for the forces and phonopy 4.13 for the interpolation, with our own scripts for the force constants and sums", "known_error": "In our tests of r²SCAN, 11 of 136 crystals with a measured structure had an imaginary mode, and in 7 crystals whose lowest mode was at 20i to 73i cm⁻¹, VASP's lay within 9 cm⁻¹ of it."}, "notes": ["Wavevectors q are in the reciprocal axes of the conventional cell. After ≡ comes the shortest equivalent one.", "The remaining notes are on the crystal's structure and ground state.", "The gap in r²SCAN+rVV10 is typically 20 to 30% too narrow, by our tests."], "values": {"conductivity_W_per_m_K": null}, "structure": {"cell": {"a": 7.13, "b": 16.552, "c": 7.447}, "sites": [["Ba", "8e", 0.25, 0.0178, 0.25], ["Ba", "8f", 0, 0.1763, 0.9414], ["P", "8f", 0, 0.1351, 0.5214], ["O", "4a", 0, 0, 0]], "relaxed_in": "r²SCAN+rVV10", "starting_structure": "a calculated one from the Materials Project"}, "ground_state": {"method": "r²SCAN+rVV10", "program": "our DFT code", "energy_above_hull_meV_per_atom": 0, "magnetic_order": "none"}, "notes_on_the_results": {"notes": ["No conductivity was calculated, since the Boltzmann equation needs every phonon to be real.", "There are imaginary modes at 2 of the 6 wavevectors that were calculated. The lowest calculated mode is 16i cm⁻¹ at the zone-boundary point q = (1, 0, 0) ≡ (0, 1, 0). It has 96% of its kinetic energy on Ba. Ba moves furthest. So the crystal would probably distort at 0 K, unless zero-point motion prevents it. Heat can make such a structure stable, which harmonic phonons can't show."]}, "run_times": {"this_property": ["Our DFT code, r²SCAN+rVV10 single point (14 atoms, 96 k-points): 30 s on 4 vCPUs (AMD EPYC).", "Our DFT code, r²SCAN+rVV10 single point, 61 runs: from 16 s (14 atoms, 96 k-points) to 53 s (28 atoms, 48 k-points) on 16 vCPUs (AMD EPYC), summing to 32 min.", "Our DFT code, r²SCAN DFPT permittivity and Born charges with their ground state (14 atoms, 75 k-points, 6×6×6 k-mesh for the density and further k-points of its own for the field's response): 89 s on 16 vCPUs (AMD EPYC).", "phonopy, phonon spectrum and thermal properties from given force constants (14 atoms): 3 s on 4 vCPUs (AMD EPYC).", "phonopy, phonon density of states from given force constants (14 atoms): 3 s on 4 vCPUs (AMD EPYC).", "Together these used 9.1 vCPU-hours."]}}